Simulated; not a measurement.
{"fragment": "cyclo[CH(SiI)CHCHCHCH]", "formula": "SiC5H5I", "face": "TaSi₂(10-12)", "about": "Part of a network of reactions for the thermal atomic layer deposition of TaSi2 on itself. The slab was cut from the crystal at rev-vdW-DF2's lattice (a = 4.800, c = 6.586 Å), and is 7.6 Å thick, with its lowest 52% of atoms held and Si outermost. In rev-vdW-DF2 it had the lowest surface energy of 24 endings of 6 low-index faces that aren't polar, each in its smallest cell, at chemical potentials midway between those of the film's equilibria with its two neighbouring solids. In rev-vdW-DF2's tests of this slab with Cl, CO and an adatom, a finer k-mesh than the energies' moved an energy of adsorption by up to 0.009 eV (0.6%), a wider cell (where the site was the same) by 0.01 eV (0.7%), and more held layers by 0.06 eV (3.8%), where the percentages are of those energies' mean size.", "method": "Plane-wave PAW DFT. rev-vdW-DF2 made the structures and vibrations, from starts that learned potentials proposed, and r²SCAN+rVV10, optB88-vdW and RPBE are single points on those structures. optB88-vdW is close kin to rev-vdW-DF2, so their agreement shows little, and RPBE has no dispersion, so it binds large fragments too weakly. A star marks what is adsorbed. Each fragment is alone in its cell on a clean face, where a film that grows is crowded and rough. Energies are electronic, with no zero-point energy unless they say so. The slab is Ta27Si60, with its lowest 45 atoms held, in a cell of 1.53 nm² by 25 Å, with a dipole correction. Its k-mesh is 2×2 shifted for structures and 3×3 shifted for energies, which are extrapolated from a Gaussian smearing of 0.2 eV. Each energy had a search for lower electronic states. rev-vdW-DF2's also tested for a magnet, and the other methods have spin only where it found one. Free molecules and solids were relaxed in rev-vdW-DF2 too, in cells and meshes of their own, and each method has one cutoff for them and the slab. Atoms count as bonded within 1.22 times the sum of their covalent radii plus 0.1 Å, and hollows of different stacking aren't told apart. Wavenumbers are with the slab held still, so by the reduced mass the stretch of a bond to one of its atoms is too low, by up to about half where that atom is much the lighter.", "search": "The learned potential PET-MAD relaxed 112 starts, which were made by docking it at random sites. It then tried 96 changes to the lowest. Another learned potential relaxed 144 more starts. DFT relaxed 2 of the proposed structures.", "known_errors": ["Against 9 binding energies of H, O and small molecules on Ru, Rh and Ir, derived from measurements, the mean absolute error was 0.33 eV (29% of the mean size) in rev-vdW-DF2, 0.49 (43%) in r²SCAN+rVV10, 0.33 (29%) in optB88-vdW and 0.29 (25%) in RPBE. In rev-vdW-DF2, all of them were too strong. RPBE's error is mostly that of NH₃ and two alkanes, which it binds too weakly or not at all. In rev-vdW-DF2, 7 differences between them of over 0.2 eV (0.61 on average) were 25% off, and 100% had the right sign. So rev-vdW-DF2 missed our pass mark (0.2 eV and 25%, with differences under 50% off and 85% right in sign). Trends between faces are barely tested. No measured case had a halogen, a precursor or a large ligand, or was on Mo or a compound.", "A random 75 early fragments were searched again, about three times as hard and from another seed. In rev-vdW-DF2 that found a state over 0.1 eV lower (3% of a mean formation energy) in 6 of them, by at most 0.8 eV. The larger ones among them had had about 50 to 65 starts on PET-MAD, where later ones have 112."], "first_starts_that_became_something_else_on_PET-MAD": {"cyclo[CH(Si)CHCHCHCH]* + I*": 22, "[I][Si]1[CH]2[CH][CH][CH][CH]21*": 14, "(Cp)* + SiI*": 3, "[CH]1[CH][CH]2[Si][CH]2[CH]1* + I*": 3}, "formation_energy_eV": {"reaction": "HI(g) + SiH4(g) + 5 CH4(g) → cyclo[CH(SiI)CHCHCHCH]* + 10 H2(g)", "rev-vdW-DF2": 3.55, "r²SCAN+rVV10": 4.21, "optB88-vdW": 3.67, "RPBE": 5.81, "range": "2.26 eV, 52% of their mean size (0.66 eV without RPBE)", "signs": "agree"}, "in_rev-vdW-DF2": {"bonded": "I to 1 Si; Si to 2 Si and 2 Ta; C to 1 Si (×2); C to 1 Ta", "bonds_to_the_slab_Å": {"I1–Si(s)": [3.09], "Si2–Ta(s)": [2.6, 2.7], "Si2–Si(s)": [2.64, 2.91], "C5–Si(s)": [1.95], "C9–Ta(s)": [2.77], "C11–Si(s)": [1.93]}, "own_bonds_Å": {"I1–Si2": 2.61, "Si2–C3": 1.95, "C3–C5": 1.54, "C5–C7": 1.5, "C7–C9": 1.37, "C3–C11": 1.55, "C9–C11": 1.5}, "bader_charge_e": -1.58, "bader_charges_e": {"I1": -0.44, "Si2": 0.63, "C3": -0.57, "C5": -0.56, "C7": -0.13, "C9": -0.14, "C11": -0.59}, "work_function_eV": {"clean": 4.94, "with_it": 4.68}, "d_band_centre_of_the_bonded_atoms_when_clean_eV": 0.61, "largest_move_of_a_slab_atom_Å": 0.27, "poses_and_their_eV_above_it_on_the_structures_mesh": [["I to 1 Si; Si to 2 Si and 2 Ta; C to 1 Si (×2); C to 1 Ta", 0.0], ["Si to 2 Si and 1 Ta; C to 1 Si (×2); C to 1 Ta (×2)", 0.4]], "structure_Å": "I1 0.00 0.00 2.99; Si2 -1.40 -1.06 1.07; C3 -2.97 -1.69 2.05; H4 -2.85 -1.44 3.11; C5 -3.13 -3.21 1.83; H6 -2.68 -3.83 2.62; C7 -4.61 -3.41 1.61; H8 -5.10 -4.38 1.70; C9 -5.23 -2.22 1.39; H10 -6.31 -2.08 1.28; C11 -4.27 -1.07 1.48; H12 -4.64 -0.22 2.06; Si(s) 0.81 -0.08 0.01; Ta(s) -1.59 0.41 -1.19; Ta(s) -0.20 -2.46 -0.77; Si(s) -3.90 -0.47 -0.32; Si(s) -2.48 -3.73 0.07; Ta(s) -4.85 -3.22 -1.17"}, "run_times": ["a search for a fragment's poses with the learned potential PET-MAD (99 atoms): 870 s on 16 vCPUs (AMD EPYC).", "relaxations with a learned potential, and not DFT (99 atoms): 32 s on one shared H100.", "rev-vdW-DF2 relaxation of a slab, 3 runs (87 to 99 atoms): 36 to 416 s each on 16 vCPUs (AMD EPYC, Intel Xeon).", "rev-vdW-DF2 single point on a slab, with a search for lower electronic states, 3 runs (87 to 99 atoms): 24 to 1,071 s each on 16 vCPUs (AMD EPYC, Intel Xeon).", "r²SCAN+rVV10 single point on a slab, with a search for lower electronic states, 2 runs (87 to 99 atoms): 135 to 238 s each on 16 vCPUs (AMD EPYC).", "optB88-vdW single point on a slab, with a search for lower electronic states, 2 runs (87 to 99 atoms): 43 to 67 s each on 16 vCPUs (AMD EPYC).", "RPBE single point on a slab, with a search for lower electronic states, 2 runs (87 to 99 atoms): 48 to 89 s each on 16 vCPUs (AMD EPYC, Intel Xeon).", "rev-vdW-DF2 force constants of an adsorbate by finite differences in the DFT code, 2 runs (99 atoms): 675 to 829 s each on 16 vCPUs (AMD EPYC)."]}